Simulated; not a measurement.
{"formula": "Zr4Rh7Ge6", "space_group": "Im-3m", "property": "plasma frequency and Fermi velocity", "method": {"name": "r²SCAN", "program": "The DFT code and BoltzTraP2 26.3.1", "known_error": "In our tests on 28 metals, its plasma frequencies missed the measured ones by 13% in the median and were mostly too high, most of all in the magnets Fe and FeSn, at 1.7 and 2.6 times the measured."}, "notes": ["BoltzTraP2 interpolated the bands from 47 irreducible k-points. The sums over the Fermi surface are at 300 K, without spin–orbit coupling. The plasma frequency is Drude's, unscreened. All electrons are taken to have one mean free path λ, which isn't calculated. Correlations that make electrons heavier are left out."], "structure": {"cell": {"a": 8.153}, "sites": [["Zr", "8c", 0.25, 0.25, 0.25], ["Rh", "2a", 0, 0, 0], ["Rh", "12d", 0.25, 0, 0.5], ["Ge", "12e", 0.3156, 0, 0]], "relaxed_in": "r²SCAN", "starting_structure": "a calculated one from the Alexandria database"}, "values": {"plasma_frequency_eV": 2.1, "rms_fermi_velocity_1e5_m_per_s": 2.92, "resistivity_times_mean_free_path_1e-16_ohm_m2": 35.1}, "ground_state": {"method": "r²SCAN", "program": "dft", "energy_above_hull_meV_per_atom": 0, "magnetic_order": "none"}, "notes_on_the_results": {"notes": ["On their own k-mesh, these sums have 0.31 states per eV and atom at the Fermi level."]}, "run_times": {"this_property": ["r²SCAN single point with band energies (17 atoms, 6×6×6 k-mesh, bands at 20 k-points): 17 s on 4 vCPUs (AMD EPYC).", "r²SCAN single point with band energies, 2 runs (17 atoms, 6×6×6 k-mesh): 7 s (bands at 47 k-points) and 39 s (bands at 320 k-points) on 16 vCPUs (AMD EPYC).", "BoltzTraP2, band interpolation and Boltzmann transport, 2 runs (17 atoms, 6 bands): 2 s (20 irreducible k-points) and 2 s (47 irreducible k-points) on 4 vCPUs (Intel Xeon).", "Together these used 14 vCPU-minutes."]}}